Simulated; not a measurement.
{"title": "The residual resistivity of TiSi (FeB type) with vacancies on sites of Si, 6.2 for each 100 of all its sites, which is 12% of its Si sites", "composition, at.%": {"Ti": 53.3, "Si": 46.7}, "the perfect crystal": "TiSi (FeB type), Pnma (62)", "series": ["The residual resistivity of TiSi (FeB type) with vacancies on sites of Si", "The residual resistivity of TiSi (FeB type) with defects, about 6 for each 100 of all the crystal's sites", "The residual resistivity of silicides with vacancies on sites of Si, about 6 for each 100 of all the crystal's sites"], "method": "The Kubo–Greenwood formula, summed by our own script on the levels and velocities of plane-wave PAW DFT in VASP 6.6.1, in PBEsol, r²SCAN and LDA, all on structures that PBEsol relaxed at 400 eV on 2×2×2 k-points. Each method has one self-consistent run on each cell, on 8 other inequivalent k-points, at 400 eV, with a Gaussian smearing of 0.1 eV and the PBE PAW datasets Si and Ti_pv. The moments are collinear and began parallel, but were free to turn over, and no other magnetic order was tried. Each spin's resistivity is fitted alone, and the two are combined in parallel, as if no spin flipped. PBEsol comes first, since r²SCAN tends to overestimate metals' moments. Since weak moments are easily lost, each run's charge first settled without spin, and moments of 1.2 μB on each Ti then had 20 steps of plain mixing, before Pulay's. The atoms' relaxation had no spin. The perfect crystal was run without spin. A periodic cell conducts perfectly by itself, so each one's conductivity, as a mean over directions, was summed with an added scattering rate η of 0.1 to 0.5 eV (a Lorentzian's half width), and fitted to 1/(ρ + aη) + cη. The result is the cells' mean ρ, and the extrapolation is our own. The atoms are at rest, so it leaves out phonons, as well as grain boundaries, surfaces, spin–orbit coupling and localisation beyond the cell.", "structures found by": "Three supercells of different shapes each had 96 Ti and 96 Si sites. In each, 12 random Si atoms were taken out. Each cell was shaken and relaxed on the learned potential PET-MAD, and PBEsol then relaxed its atoms and its cell. The disorder is frozen in, and wasn't annealed. We didn't calculate whether the crystal would hold so much, or would hold it in this form, so a real film may instead have other defects, clusters or a second phase.", "our tests": "We compared about 680 of our results with about 3 defects for each 100 sites, in PBEsol, with the dilute limit by another method and program, which they needn't match exactly. In hosts with ample carriers, about 530 defects with no spin gave a median of 0.99 times that limit, with four fifths between 0.78 and 1.22 times, and all between 0.3 and 2.5. Another 70 weak scatterers, whose limit is under 5 µΩ·cm, gave 0.8 to 2.3 times, and 34 that were run with spin 0.2 to 1.9. In semimetals and other hosts with few carriers, 46 gave 0.1 to 3.3 times. That leaves out the cases that we call unresolved and ten whose guests lay in another place, and no larger amount was compared. The functionals share these errors, so their spread is no bound on them.", "lab check": "This method narrowly passed its lab check on crystals. r²SCAN (or PBEsol, for three with moments) was off by a factor of 1.32 on average, where our limit for passing is 1.35, against the measured residual resistivities of 21 crystals with 2 to 26% of vacancies or solutes. It gave 0.6 to 1.3 times the measured value, but 3.5 times for one nitride whose perfect crystal is unstable. It put in the right order all ten pairs that differ only in amount, and whose measured values differ by over 20%. None had interstitials or exchanged atoms, and none was of NiAl, TiN, Ru, Mo, Rh or Ir.", "doubts": ["Its moments began parallel, and its electrons' spins never flip. Unaligned moments or spin–orbit coupling could raise the value. r²SCAN tends to overestimate metals' moments.", "Some of these results are doubtful; see the notes after them."], "results": {"PBEsol": {"the residual resistivity, in µΩ·cm": 158, "the same from each cell alone, µΩ·cm": [151, 165, 157], "the same from η of 0.2 to 0.6 eV, µΩ·cm": 163, "the same for each spin alone, along the starting moments and against them, as a mean over the cells with spin, µΩ·cm": [310, 320], "the same for the perfect crystal, which should give zero, µΩ·cm": 35.9, "states at the Fermi level, per eV and atom": 0.72, "the perfect crystal's states there": 0.27, "mean and largest size of an atom's moment, μB": [0.0, 0.11], "each cell's net moment and the sum of its atoms' moments' sizes, μB": [[0.2, 0.2]]}, "r²SCAN": {"the residual resistivity, in µΩ·cm": 158, "the same from each cell alone, µΩ·cm": [152, 165, 158], "the same from η of 0.2 to 0.6 eV, µΩ·cm": 165, "the same for each spin alone, along the starting moments and against them, as a mean over the cells with spin, µΩ·cm": [290, 340], "the same for the perfect crystal, which should give zero, µΩ·cm": 35.7, "states at the Fermi level, per eV and atom": 0.58, "the perfect crystal's states there": 0.24, "mean and largest size of an atom's moment, μB": [0.06, 0.95], "each cell's net moment and the sum of its atoms' moments' sizes, μB": [[8.2, 9.5], [8.5, 10.7], [9.0, 10.5]]}, "LDA": {"the residual resistivity, in µΩ·cm": 157, "the same from each cell alone, µΩ·cm": [151, 164, 157], "the same from η of 0.2 to 0.6 eV, µΩ·cm": 163, "the same for each spin alone, along the starting moments and against them, as a mean over the cells with spin, µΩ·cm": [310, 310], "the same for the perfect crystal, which should give zero, µΩ·cm": 36.3, "states at the Fermi level, per eV and atom": 0.73, "the perfect crystal's states there": 0.28, "mean and largest size of an atom's moment, μB": [0.0, 0.0], "each cell's net moment and the sum of its atoms' moments' sizes, μB": [[0.0, 0.0], [0.0, 0.0], [0.0, 0.0]]}}, "the methods' range, as % of their mean": 1, "the resistivity over the number of defects for each 100 of all the sites, µΩ·cm": {"PBEsol": 25, "r²SCAN": 25, "LDA": 25}, "the relaxed cells, in PBEsol": {"density, g/cm³": 4.22, "the perfect crystal's density, g/cm³": 4.34, "swelling over the perfect crystal with as many sites, % by volume (unsure by 0.5 points or more)": -2.0, "the largest principal strain of any cell against the perfect crystal, at equal volumes, % (unsure by up to 2 points)": 1.0, "rms move of the atoms from their sites, Å": 0.07, "shortest and typical distance from an atom of the first element to the nearest of the second, Å": {"Si–Si": [2.34, 2.37], "Si–Ti": [2.48, 2.53], "Ti–Ti": [2.96, 3.12]}}, "the first cell": {"vectors, Å": [[-12.927, -0.001, -0.036], [-0.001, -14.231, -0.011], [0.041, 0.011, 14.855]], "atoms, Å": [["Si", -2.94, -9.6, 4.3], ["Si", -3.46, -8.14, 0.61], ["Si", -0.23, -7.89, 1.87], ["Si", -6.17, -9.78, 3.17], ["Si", -2.92, -9.75, 9.14], ["Si", -0.23, -7.92, 6.78], ["Si", -6.17, -9.77, 8.12], ["Si", -3.5, -7.99, 10.6], ["Si", -0.23, -8.12, 11.76], ["Si", -6.15, -9.77, 13.06], ["Si", -2.96, -6.37, 4.33], ["Si", -3.48, -4.47, 0.72], ["Si", -6.18, -6.24, 3.19], ["Si", -2.85, -6.23, 9.12], ["Si", -3.48, -4.47, 5.64], ["Si", -6.22, -6.08, 7.99], ["Si", -2.9, -6.28, 14.12], ["Si", -3.48, -4.46, 10.6], ["Si", -0.26, -4.46, 11.66], ["Si", -2.91, -2.69, 4.2], ["Si", -3.5, -0.88, 0.72], ["Si", -0.29, -0.88, 1.77], ["Si", -6.16, -2.67, 3.18], ["Si", -2.89, -2.68, 9.16], ["Si", -3.49, -0.91, 5.66], ["Si", -0.25, -0.91, 6.69], ["Si", -6.21, -2.8, 8.02], ["Si", -2.9, -2.67, 14.11], ["Si", -3.49, -0.9, 10.61], ["Si", -0.26, -0.87, 11.65], ["Si", -6.14, -2.67, 13.06], ["Si", -2.92, -13.33, 4.2], ["Si", -3.44, -11.43, 0.62], ["Si", -6.13, -13.32, 3.17], ["Si", -2.92, -13.34, 9.14], ["Si", -3.48, -11.51, 5.63], ["Si", -0.23, -11.55, 6.67], ["Si", -6.16, -13.34, 8.11], ["Si", -2.92, -13.28, 14.1], ["Si", -3.51, -11.55, 10.59], ["Si", -0.25, -11.45, 11.7], ["Si", -9.43, -9.87, 4.31], ["Si", -10.01, -8.0, 0.71], ["Si", -6.77, -8.01, 1.72], ["Si", -12.65, -9.82, 3.08], ["Si", -9.37, -9.76, 9.14], ["Si", -9.97, -8.01, 5.66], ["Si", -6.71, -7.97, 6.68], ["Si", -12.61, -9.77, 8.09], ["Si", -9.41, -9.78, 14.1], ["Si", -9.96, -8.0, 10.62], ["Si", -6.65, -7.87, 11.75], ["Si", -9.44, -6.23, 4.19], ["Si", -10.02, -4.44, 0.72], ["Si", -6.72, -4.46, 1.73], ["Si", -9.41, -6.22, 9.16], ["Si", -9.96, -4.44, 5.66], ["Si", -9.36, -6.22, 14.1], ["Si", -9.99, -4.44, 10.62], ["Si", -6.64, -4.57, 11.76], ["Si", -12.65, -6.26, 13.07], ["Si", -9.42, -2.67, 4.17], ["Si", -10.0, -0.88, 0.7], ["Si", -6.71, -0.87, 1.72], ["Si", -12.69, -2.76, 3.07], ["Si", -9.39, -2.68, 9.14], ["Si", -10.0, -0.89, 5.64], ["Si", -6.72, -0.92, 6.69], ["Si", -12.65, -2.77, 8.01], ["Si", -9.38, -2.66, 14.09], ["Si", -9.97, -0.9, 10.61], ["Si", -6.67, -0.79, 11.73], ["Si", -12.64, -2.66, 13.07], ["Si", -9.44, -13.25, 4.29], ["Si", -10.02, -11.56, 0.71], ["Si", -6.75, -11.56, 1.73], ["Si", -12.7, -13.22, 3.04], ["Si", -9.38, -13.35, 9.14], ["Si", -6.76, -11.55, 6.67], ["Si", -12.61, -13.33, 8.08], ["Si", -9.35, -13.32, 14.09], ["Si", -9.95, -11.55, 10.59], ["Si", -6.66, -11.66, 11.74], ["Si", -12.67, -13.27, 13.05], ["Ti", -1.99, -9.77, 1.85], ["Ti", -4.38, -7.99, 3.01], ["Ti", -0.99, -7.94, 4.35], ["Ti", -5.37, -9.79, 0.58], ["Ti", -2.03, -9.75, 6.76], ["Ti", -4.39, -7.94, 8.04], ["Ti", -1.08, -8.0, 9.28], ["Ti", -5.3, -9.76, 5.57], ["Ti", -2.12, -9.78, 11.74], ["Ti", -4.32, -8.04, 13.01], ["Ti", -1.06, -8.1, 14.28], ["Ti", -5.33, -9.76, 10.52], ["Ti", -2.16, -6.29, 1.86], ["Ti", -4.34, -4.49, 3.1], ["Ti", -1.15, -4.53, 4.27], ["Ti", -5.29, -6.27, 0.61], ["Ti", -1.92, -6.1, 6.75], ["Ti", -4.28, -4.46, 8.02], ["Ti", -1.09, -4.45, 9.28], ["Ti", -5.28, -6.24, 5.57], ["Ti", -2.05, -6.25, 11.72], ["Ti", -4.32, -4.47, 13.01], ["Ti", -1.09, -4.47, 14.26], ["Ti", -5.29, -6.22, 10.4], ["Ti", -2.08, -2.69, 1.81], ["Ti", -4.34, -0.89, 3.1], ["Ti", -1.1, -0.88, 4.3], ["Ti", -5.31, -2.68, 0.6], ["Ti", -2.04, -2.71, 6.75], ["Ti", -4.36, -0.93, 8.05], ["Ti", -1.09, -0.89, 9.25], ["Ti", -5.29, -2.7, 5.57], ["Ti", -2.07, -2.67, 11.73], ["Ti", -4.33, -0.87, 13.01], ["Ti", -1.11, -0.85, 14.23], ["Ti", -5.33, -2.68, 10.49], ["Ti", -2.09, -13.3, 1.8], ["Ti", -4.31, -11.51, 3.06], ["Ti", -1.15, -11.5, 4.31], ["Ti", -5.29, -13.29, 0.6], ["Ti", -2.06, -13.33, 6.75], ["Ti", -4.35, -11.54, 8.02], ["Ti", -1.11, -11.55, 9.25], ["Ti", -5.28, -13.33, 5.57], ["Ti", -2.07, -13.31, 11.71], ["Ti", -4.34, -11.51, 13.0], ["Ti", -1.15, -11.37, 14.14], ["Ti", -5.29, -13.34, 10.48], ["Ti", -8.58, -9.78, 1.84], ["Ti", -10.83, -8.03, 3.12], ["Ti", -7.62, -8.01, 4.3], ["Ti", -11.86, -9.77, 0.61], ["Ti", -8.53, -9.75, 6.76], ["Ti", -10.81, -7.98, 8.04], ["Ti", -7.55, -7.96, 9.27], ["Ti", -11.79, -9.74, 5.53], ["Ti", -8.49, -9.77, 11.71], ["Ti", -10.83, -8.01, 13.02], ["Ti", -7.58, -8.01, 14.19], ["Ti", -11.75, -9.78, 10.45], ["Ti", -8.56, -6.22, 1.82], ["Ti", -10.85, -4.46, 3.11], ["Ti", -7.6, -4.46, 4.31], ["Ti", -11.81, -6.22, 0.59], ["Ti", -8.55, -6.22, 6.76], ["Ti", -10.8, -4.46, 8.03], ["Ti", -7.59, -4.45, 9.35], ["Ti", -11.77, -6.21, 5.56], ["Ti", -8.57, -6.21, 11.73], ["Ti", -10.84, -4.46, 13.01], ["Ti", -7.56, -4.44, 14.2], ["Ti", -11.81, -6.25, 10.48], ["Ti", -8.54, -2.67, 1.8], ["Ti", -10.88, -0.85, 3.1], ["Ti", -7.61, -0.87, 4.3], ["Ti", -11.81, -2.67, 0.61], ["Ti", -8.55, -2.68, 6.75], ["Ti", -10.83, -0.9, 8.03], ["Ti", -7.55, -0.93, 9.27], ["Ti", -11.81, -2.72, 5.5], ["Ti", -8.48, -2.68, 11.7], ["Ti", -10.84, -0.85, 13.01], ["Ti", -7.56, -0.88, 14.2], ["Ti", -11.8, -2.67, 10.46], ["Ti", -8.55, -13.34, 1.83], ["Ti", -10.83, -11.55, 3.08], ["Ti", -7.56, -11.56, 4.3], ["Ti", -11.82, -13.33, 0.58], ["Ti", -8.53, -13.36, 6.75], ["Ti", -10.79, -11.55, 8.0], ["Ti", -7.56, -11.55, 9.27], ["Ti", -11.81, -13.35, 5.49], ["Ti", -8.56, -13.34, 11.71], ["Ti", -10.84, -11.55, 12.99], ["Ti", -7.56, -11.53, 14.2], ["Ti", -11.78, -13.31, 10.48]]}, "notes_on_the_results": {"doubts": ["The perfect crystal should give zero, but gives 36 µΩ·cm in PBEsol, 36 µΩ·cm in r²SCAN and 36 µΩ·cm in LDA, as the fit can take low transitions between a crystal's own bands for scattering. This value may be too high by about as much.", "The perfect crystal has few or slow carriers, which so few k-points sample poorly, so with few or weak defects the value may be off severalfold."]}, "run_times": ["relaxations with the learned potential PET-MAD, and not DFT, 4 runs (180 to 192 atoms): 18 to 41 s each on 4 vCPUs (AMD EPYC, Intel Xeon).", "PBEsol relaxation, in VASP, 4 runs (180 to 192 atoms): 1,471 to 3,673 s each on 32 vCPUs (AMD EPYC, Intel Xeon).", "r²SCAN single point with optical matrix elements, in VASP, 6 runs (180 to 192 atoms): 2,264 to 16,709 s each on 32 vCPUs (AMD EPYC).", "PBEsol single point with optical matrix elements, in VASP, 6 runs (180 to 192 atoms): 1,622 to 7,566 s each on 32 vCPUs (AMD EPYC, Intel Xeon).", "LDA single point with optical matrix elements, in VASP, 6 runs (180 to 192 atoms): 1,778 to 6,842 s each on 32 vCPUs (AMD EPYC)."]}